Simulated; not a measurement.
{"formula": "Bi2GeO5", "space_group": "Cmc2_1", "property": "dielectric response", "method": {"name": "r²SCAN perturbation theory, at 0 K", "program": "dft", "known_error": "In our tests of r²SCAN on salts of Pb or Bi, without spin–orbit coupling, the static permittivity was typically 17% from the measured one and up to 68% (12 crystals), and no electronic permittivity under 10 was compared with a measurement."}, "notes": ["r²SCAN can greatly overstate the polar distortion of a salt of Pb or Bi, and the frequencies and the static permittivity may then be well off.", "The indices and the reflectance, at normal incidence, hold well below the gap and above the vibrations, and the polarisability is by Clausius and Mossotti's relation. A single permittivity is a mean over directions, and the single index and the reflectance follow from the mean electronic permittivity. The principal indices are listed lowest first, and the birefringence is their spread.", "Tensors have x along a and y in the plane of a and b, and a Born tensor is that of the atom at its site's listed position, with a row for each direction of the field. An element's sites are numbered in the structure's order.", "The listed frequencies are harmonic, at Γ and transverse, with each degenerate set given once. Stability away from Γ wasn't calculated.", "The static permittivity is for a cell that keeps its shape, so it leaves out any part from a piezoelectric strain.", "The remaining notes are on the crystal's structure and ground state.", "With spin–orbit coupling a gap in r²SCAN is usually too narrow, so it needn't be nearer the real one than the gap without."], "caution": "The crystal's structure or ground state is in some doubt; see the notes after the results.", "structure": {"cell": {"a": 15.722, "b": 5.52, "c": 5.402}, "sites": [["Bi", "8b", 0.1684, 0.2194, 0], ["Ge", "4a", 0, 0.3138, 0.4577], ["O", "4a", 0, 0.4164, 0.7717], ["O", "8b", 0.0959, 0.1682, 0.4064], ["O", "8b", 0.2481, 0.0147, 0.7235]], "relaxed_in": "r²SCAN", "starting_structure": "a calculated one from the Materials Project"}, "values": {"static_permittivity": 32.6, "electronic_permittivity": 4.84, "ionic_permittivity": 27.8, "refractive_index": 2.2, "principal_refractive_indices": [2.145, 2.217, 2.234], "birefringence": 0.089, "reflectance_below_the_gap": 0.14, "electronic_polarisability_Å3_per_formula_unit": 15.7, "static_permittivity_tensor": [[20.9, 0, 0], [0, 40.7, 0], [0, 0, 36.3]], "electronic_permittivity_tensor": [[4.6, 0, 0], [0, 4.91, 0], [0, 0, 4.99]], "born_charges_e": [{"site": "Bi", "mean": 4.38, "tensor": [[3.67, 0.7, -0.21], [0.52, 4.64, 0.14], [0.01, 0.31, 4.85]]}, {"site": "Ge", "mean": 3.79, "tensor": [[4.5, 0, 0], [0, 3.42, 0.49], [0, 0.1, 3.45]]}, {"site": "O1", "mean": -2.39, "tensor": [[-2.1, 0, 0], [0, -2.28, -0.93], [0, -0.95, -2.8]]}, {"site": "O2", "mean": -2.41, "tensor": [[-2.76, 0.9, 0.58], [0.88, -2.27, 0.01], [0.32, 0.26, -2.19]]}, {"site": "O3", "mean": -2.67, "tensor": [[-2.11, -0.21, 0.24], [-0.45, -2.94, 0.06], [0.26, -0.32, -2.98]]}], "infrared_active_frequencies_cm-1": [59, 72, 72, 97, 100, 116, 133, 138, 157, 162, 163, 211, 218, 238, 257, 262, 263, 284, 305, 328, 351, 365, 373, 384, 425, 442, 446, 520, 551, 718, 761, 780, 782, 855], "permittivity_that_each_adds": [8.34, 5.63, 0.0, 0.18, 3.54, 0.52, 0.66, 0.15, 1.32, 0.0, 0.0, 0.57, 0.0, 0.61, 0.0, 0.04, 2.52, 0.06, 1.55, 0.58, 0.0, 0.25, 0.04, 0.0, 0.27, 0.11, 0.03, 0.31, 0.01, 0.16, 0.11, 0.18, 0.0, 0.01], "other_optical_frequencies_cm-1": [57, 91, 109, 112, 164, 270, 290, 338, 460, 561, 758], "highest_polar_longitudinal_frequency_cm-1": 861}, "ground_state": {"method": "r²SCAN", "program": "dft", "energy_above_hull_meV_per_atom": 8, "magnetic_order": "none"}, "notes_on_the_results": {"notes": ["Of the 27.8 that the ions add to the mean permittivity, 8.34 comes from the vibration at 59 cm⁻¹ (kinetic energy 72% Bi, 16% Ge and 12% O), 5.63 from that at 72 cm⁻¹ (43% Ge, 32% Bi and 25% O) and 3.54 from that at 100 cm⁻¹ (72% O, 15% Bi and 13% Ge). The polar vibrations' mean frequency, weighted by what each adds and taken over inverse squares, is 82 cm⁻¹.", "The lowest optical vibration's kinetic energy is 95% Bi, and the highest one's 98% O.", "The remaining notes are on the crystal's structure and ground state.", "Learned potentials relaxed some other structures of this formula and put them higher, and DFT didn't calculate them, so one may still be lower.", "Without spin–orbit coupling, a wide gap in r²SCAN of an oxide of Bi is typically within about 10% of the measured edge of absorption."]}, "run_times": {"this_property": ["r²SCAN DFPT Γ-point phonons, permittivity and Born charges with their ground state (16 atoms, 36 k-points, 240-point k-mesh for the field's response in a reduced basis): 4.2 min on 16 vCPUs (AMD EPYC)."]}}